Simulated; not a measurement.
{"formula": "SrLa2RhO6", "space_group": "P2_1/c", "property": "effective masses", "method": {"name": "r²SCAN without spin–orbit coupling or phonons, as the bare bands' conductivity masses, averaged over each edge's carriers at 300 K", "program": "The DFT code and BoltzTraP2 26.3.1"}, "notes": ["A carrier's mass is the harmonic mean over directions.", "The distance to the next band is the least at one k-point, among the states within 0.1 eV of the edge.", "A density-of-states mass is that of one band with both spins which would hold as many carriers.", "The moments are held in their order, which a real crystal may have lost at 300 K. Another order, even of nearly the same energy, can halve or double a heavy mass.", "Coordinates of k are in the reciprocal axes of the conventional cell.", "The remaining notes are on the crystal's structure and ground state.", "r²SCAN can choose the wrong magnetic order, or give one to a crystal that really has none."], "caution": "Some of these results are doubtful; see the notes after them.", "structure": {"cell": {"a": 5.722, "b": 6.114, "c": 9.998, "beta": 124.02}, "sites": [["Sr", "2a", 0, 0, 0], ["La", "4e", 0.2681, 0.0587, 0.7464], ["Rh", "2d", 0.5, 0, 0.5], ["O", "4e", 0.154, 0.0631, 0.2808], ["O", "4e", 0.2718, 0.6755, 0.0536], ["O", "4e", 0.4111, 0.2208, 0.0805]], "relaxed_in": "r²SCAN", "starting_structure": "a calculated one from the Alexandria database"}, "values": {"electron_mass_mₑ": 19, "electron_masses_by_direction_mₑ": {"at 7° from a": 11, "along b": 29, "at 7° from the normal to the ab plane": 32}, "electron_density_of_states_mass_mₑ": 7.8, "effective_density_of_conduction_states_at_300_K_per_cm3": 5.5e+20, "conduction_bottom_at": "Γ", "distance_to_the_next_conduction_band_of_its_spin_eV": 0.0, "distance_to_the_conduction_bottom_of_the_other_spin_eV": 1.87, "hole_mass_mₑ": 2.7, "hole_masses_by_direction_mₑ": {"along b": 2.2, "at 24° from the normal to the bc plane": 2.4, "at 4° from [10−1]": 4.4}, "hole_density_of_states_mass_mₑ": 1.6, "effective_density_of_valence_states_at_300_K_per_cm3": 4.9e+19, "valence_top_at": "zone-boundary point k = (0.5, 0, 0)", "distance_to_the_next_valence_band_of_its_spin_eV": 0.03, "distance_to_the_valence_top_of_the_other_spin_eV": 0.24}, "ground_state": {"method": "r²SCAN", "program": "dft", "energy_above_hull_meV_per_atom": 68, "magnetic_order": "ferromagnetic"}, "notes_on_the_results": {"notes": ["The gap of these bands, 0.25 eV, is well under HSE06's, 1.72, but HSE06 can overstate the gaps of such compounds, so either may be the nearer.", "The real crystal may be a metal, without these band edges.", "The remaining notes are on the crystal's structure and ground state.", "Without a U, the gap in r²SCAN of a compound with moments on an open d shell can be several times too narrow.", "The ground state leaves out spin–orbit coupling, which is strong on Rh, and can change or remove the moments, and with them the order and any gap."], "on_the_method": {"known_error": "We have no test on magnets or on bands as narrow as its electrons', whose masses depend strongly on the functional, and whose real carriers often hop as small polarons."}}, "run_times": {"this_property": ["r²SCAN single point with band energies, 5 runs (20 atoms, 144 k-points, spin-polarised): from 28 s (bands at 63 k-points) to 92 s (bands at 320 k-points) on 16 vCPUs (AMD EPYC), summing to 4.6 min.", "BoltzTraP2, band interpolation and Boltzmann transport (20 atoms, 10 bands, 488 irreducible k-points): 7 s on 4 vCPUs (AMD EPYC).", "Together these used 74 vCPU-minutes."]}}